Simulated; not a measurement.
{"formula": "Sc6RhZn2", "space_group": "Immm", "property": "relaxed structure and formation energy", "method": {"name": "r²SCAN", "program": "dft", "known_error": "On alloys and other crystals with few anions or none in our tests, it missed measured formation enthalpies by 0.05 eV per atom and volumes by 1.5% on average. Its competing phases and elements may have used any of our builds. Put on one zero, their energies agreed within 0.13 meV per atom in nine of ten, but about one magnetic run in fifty ended in another state."}, "notes": ["A learned potential took the relaxation's first steps, and DFT finished it. No distortion of lower symmetry was looked for, except any that an order of spins or orbitals brings, so the crystal may be unstable against one.", "The hull is built from a list of measured and predicted phases of these elements, in the same method. Most of those were relaxed by a learned potential and then loosely by DFT, which in a few left the potential's cell as it was.", "In our tests the cohesive energies of 22 transition metals missed by 0.4 eV per atom on average, and a compound carries its elements' errors in proportion.", "The states at the Fermi level are averaged over about 0.1 eV.", "A label such as Sc1 counts that element's sites, in the structure's order.", "The formation energy is relative to hcp Sc (ferromagnetic in r²SCAN, unlike the real metal; the moments lower that metal by about 40 meV per Sc atom), fcc Rh and hcp Zn.", "Our list of phases has no other structure of this formula, so none was compared."], "values": {"formation_energy_eV_per_atom": -0.387, "energy_above_hull_meV_per_atom": 55, "cohesive_energy_eV_per_atom": 4.0, "band_gap_eV": 0.0, "states_at_fermi_level_per_eV_per_atom": 0.73, "unenhanced_sommerfeld_coefficient_mJ_per_K2_per_mol_of_atoms": 1.72, "density_g_per_cm3": 4.57, "volume_Å3_per_atom": 20.32, "magnetic_order": "none", "dimensions_of_bonding": 3, "is_polar": false, "nearest_neighbours_Å": {"Zn–Zn": 2.35, "Sc–Rh": 2.67, "Sc–Zn": 2.7}, "neighbours": {"Sc1": "1 Rh at 2.86 Å, 3 Zn (1 at 2.90 and 2 at 3.02 Å) and 9 Sc at 3.13 to 3.33 Å", "Sc2": "3 Zn (1 at 2.70 and 2 at 2.88 Å), 1 Rh at 3.00 Å and 9 Sc at 3.03 to 3.57 Å", "Sc3": "2 Rh at 2.67 and 2.86 Å, 2 Zn at 2.77 and 2.91 Å and 9 Sc at 3.13 to 3.57 Å", "Rh1": "8 Sc at 2.86 Å and 2 Zn at 3.21 Å", "Rh2": "8 Sc (4 at 2.67 and 4 at 3.00 Å)", "Zn1": "1 Zn at 2.35 Å and 8 Sc (2 at 2.70, 2 at 2.91 and 4 at 3.02 Å)", "Zn2": "1 Zn at 2.49 Å, 8 Sc (2 at 2.77, 4 at 2.88 and 2 at 2.90 Å) and 1 Rh at 3.21 Å"}, "lowest_mixture_of_other_formulas": [{"formula": "Sc2Zn", "space_group": "Pnma", "share_of_atoms": 0.635, "formation_energy_eV_per_atom": -0.295, "structure_is_from": "OQMD"}, {"formula": "Sc11Rh4", "space_group": "Fm-3m", "share_of_atoms": 0.26, "formation_energy_eV_per_atom": -0.601, "structure_is_by_analogy": true}, {"formula": "Sc5Rh4Zn", "space_group": "P4/mmm", "share_of_atoms": 0.104, "formation_energy_eV_per_atom": -0.94, "structure_is_from": "OQMD"}], "energy_above_that_mixture_meV_per_atom": 55}, "structure": {"cell": {"a": 8.754, "b": 8.897, "c": 9.39}, "sites": [["Sc", "8l", 0, 0.1761, 0.2548], ["Sc", "8m", 0.3268, 0, 0.2751], ["Sc", "8n", 0.2639, 0.1892, 0], ["Rh", "2a", 0, 0, 0], ["Rh", "2b", 0, 0.5, 0.5], ["Zn", "4f", 0.366, 0.5, 0], ["Zn", "4g", 0, 0.3602, 0]], "relaxed_in": "r²SCAN", "before_relaxation": {"source": "a calculated one from the Alexandria database", "space_group": "Immm", "cell": {"a": 8.803, "b": 8.924, "c": 9.384}, "sites": [["Sc", "8l", 0, 0.1764, 0.2553], ["Sc", "8m", 0.3264, 0, 0.2727], ["Sc", "8n", 0.2627, 0.1897, 0], ["Rh", "2a", 0, 0, 0], ["Rh", "2b", 0, 0.5, 0.5], ["Zn", "4f", 0.3643, 0.5, 0], ["Zn", "4g", 0, 0.36, 0]]}}, "notes_on_the_results": {"notes": ["No lower state came from starting with parallel or opposed spins."]}, "run_times": {"relaxation_and_ground_state": ["The learned potential PET-MAD, first guess at the structure, which DFT may not use (18 atoms): 12 s on 4 vCPUs (AMD EPYC).", "r²SCAN single point, 2 runs (18 atoms): 23 s (3×3×3 k-mesh, spin-polarised) and 28 s (96 k-points, light settings) on 4 vCPUs (Intel Xeon).", "r²SCAN single point, 10 runs (18 atoms): from 14 s to 45 s (both of those: 96 k-points, spin-polarised, light settings) on 16 vCPUs (Intel Xeon), summing to 5.0 min.", "r²SCAN relaxation (18 atoms, 108 k-points, 5 steps): 25 s on 16 vCPUs (Intel Xeon).", "r²SCAN single point with band energies (18 atoms, 5×5×5 k-mesh, bands at 102 k-points): 33 s on 16 vCPUs (Intel Xeon).", "Together these used 1.7 vCPU-hours."]}}